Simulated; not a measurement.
{"step": "HfNCl3* + H* → HfNCl2* + HCl*", "face": "HfN(100)", "about": "Part of a network of reactions for the thermal atomic layer deposition of HfN on itself. The slab was cut from the crystal at rev-vdW-DF2's lattice (a = 4.529 Å), and is 6.9 Å thick, with its lowest 50% of atoms held and Hf and N outermost. In rev-vdW-DF2 it had the lowest surface energy of 6 endings with the film's own formula, of 6 low-index faces that aren't polar, each in its smallest cell. In rev-vdW-DF2's tests of this slab with Cl, CO and an adatom, a finer k-mesh than the energies' moved an energy of adsorption by up to 0.02 eV (1.1%), a wider cell (where the site was the same) by 0.01 eV (0.6%), and more held layers by 0.07 eV (3.0%), where the percentages are of those energies' mean size. Its low work function can bring the program's warning of density in the vacuum, but 7.5 Å more vacuum moved the energies of NH₃, NH₂ and Br by at most 0.001 eV (0.1% of their binding). Vibrations are taken on a rigid slab, so by the reduced mass the stretch of a bond to one of its N, other than H's, can be a quarter or more too low.", "method": "Plane-wave PAW DFT in our DFT code. rev-vdW-DF2 made the structures and vibrations, from starts that learned potentials proposed, and r²SCAN+rVV10, optB88-vdW and RPBE are single points on those structures. optB88-vdW is close kin to rev-vdW-DF2, so their agreement shows little, and RPBE has no dispersion, so it binds large fragments too weakly. A star marks what is adsorbed. Each fragment is alone in its cell on a clean face, where a film that grows is crowded and rough. Energies are electronic, with no zero-point energy unless they say so. The slab is Hf40N40, with its lowest 40 atoms held, in a cell of 1.03 nm² by 22.5 Å, with a dipole correction. Its k-mesh is 2×2 shifted for structures and 3×3 for energies, which are extrapolated from a Gaussian smearing of 0.2 eV. Each energy had a search for lower electronic states. rev-vdW-DF2's also tested for a magnet, and the other methods have spin only where it found one. Wavenumbers are with the slab held still, so by the reduced mass the stretch of a bond to one of its atoms is too low, by up to about half where that atom is much the lighter. Reactants and products are each at their lowest found, and apart, from runs that aren't among those timed here. Atoms count as bonded within 1.22 times the sum of their covalent radii plus 0.1 Å, and hollows of different stacking aren't told apart.", "search": "The learned potential PET-MAD began 36 scans and 80 guesses with the bonds half made, and refined the lowest, which it also tried at 24 other places. Another learned potential climbed from 32 copies of the lowest tops. DFT tried 1 of the lowest paths, and a lower one may exist. Moves between sites and conformers are taken to be faster than the step. One calculator jumped between all these structures, which is the likely cause of any warning on its trajectory's energy.", "known_errors": ["Against 15 barriers of small molecules on Ru, Rh, Ir and NiAl, derived from measurements (three are those of functionals that match molecular beams, one of them RPBE), the mean absolute error was 0.41 eV (46% of the mean size) in rev-vdW-DF2, 0.50 (55%) in r²SCAN+rVV10, 0.35 (39%) in optB88-vdW and 0.16 (18%) in RPBE. On average rev-vdW-DF2 put the 7 from the gas 0.56 eV (77%) too low, the 5 splittings on the surface 0.29 eV (31%) too low and the 3 recombinations 0.28 eV (22%) too high. In rev-vdW-DF2, 29 differences between them of over 0.2 eV (0.87 on average) were 58% off, and 86% had the right sign. So rev-vdW-DF2 missed our pass mark (0.2 eV and 25%, with differences under 50% off and 85% right in sign). RPBE met it. Trends between faces are barely tested. No measured case had a halogen, a precursor or a large ligand, or was on Mo or a silicide.", "In all 26 whole reactions that were checked against tabulated enthalpies (of metal halides, carbonyls and RuO₄), all four methods put the way from the gaseous precursor to the film too far uphill, by a mean 1.6 to 1.9 eV a molecule (47% to 57% of the mean size). Their spread doesn't show this error, and how it's shared among the steps is unknown.", "A random 162 steps were searched again on PET-MAD alone, about three times as hard and from another seed. In rev-vdW-DF2 its top was over 0.1 eV lower (about 14% of a typical barrier) in 24, and that much higher in 11. Only 10 of the lower ones were converged saddles that lead to the products, and those were at most 0.5 eV lower.", "As a test of the program alone, VASP made r²SCAN+rVV10 single points on the same structures for 1099 steps of smaller fragments without spin. Its barriers differed from our DFT code's by a mean 0.004 eV (0.6% of their mean size), and by at most 0.03."], "outcome": "On the lowest proposed path DFT couldn't converge this step's saddle, so the barrier is only an estimate, which may be too high or too low. The top is no stationary point: DFT relaxed it with its reacting coordinates held where PET-MAD's path was highest, and with springs on any other bond within the adsorbate that was about to part. ", "in_rev-vdW-DF2": {"apart": {"HfNCl3*": "Hf to 4 Hf and 1 N; Cl to 1 Hf (×3); N to 1 Hf", "H*": "H to 1 Hf", "HfNCl2*": "Hf to 4 Hf and 1 N; Cl to 1 Hf (×2); N to 1 Hf"}, "at_the_top": {"bonds_to_the_slab_Å": {"Hf1–N(s)": [2.12], "Hf1–Hf(s)": [2.98, 3.26, 3.27, 3.47], "Cl2–Hf(s)": [2.77], "Cl3–Hf(s)": [2.69], "Cl4–Hf(s)": [2.68], "N5–Hf(s)": [2.01]}, "own_bonds_Å": {"Hf1–Cl3": 2.5, "Hf1–Cl4": 2.5, "Hf1–N5": 1.86, "Cl2–H6": 1.38}, "bader_charge_e": -1.01, "bader_charges_e": {"Hf1": 1.89, "Cl2": -0.45, "Cl3": -0.72, "Cl4": -0.72, "N5": -1.36, "H6": 0.34}, "work_function_eV": {"clean": 2.87, "with_it": 3.62}, "d_band_centre_of_the_bonded_atoms_when_clean_eV": 1.44, "largest_move_of_a_slab_atom_Å": 0.29, "wavenumbers_cm-1": "157i 60 66 81 89 107 120 161 162 170 250 273 284 435 564 590 772 1744", "structure_Å": "Hf1 0.00 0.00 2.21; Cl2 4.74 0.31 2.56; Cl3 -0.69 -2.36 2.62; Cl4 1.41 2.02 2.63; N5 -1.66 0.83 2.12; H6 3.78 0.68 1.63; Hf(s) 1.24 2.01 -0.05; Hf(s) 2.28 -1.16 -0.12; Hf(s) -1.91 0.97 0.14; Hf(s) -0.84 -2.19 -0.05; N(s) 0.20 -0.09 0.10; Hf(s) 5.28 -0.11 -0.12"}}, "notes": ["HCl* has no energy, as it relaxed to Cl* + H*."], "doubts": ["Some of these results are doubtful; see the notes after them."], "notes_on_the_results": {"doubts": ["No minimum was found for HCl on this face, so the barrier leaves out the products. With HCl as a gas they lie 3.23 eV above the reactants in rev-vdW-DF2, and 0.55 eV above this top, so freeing it takes at least that much more."]}, "run_times": ["a search for a fragment's poses with the learned potential PET-MAD (85 atoms): 719 s on 16 vCPUs (Intel Xeon).", "a search for a step's saddles with the learned potential PET-MAD (86 atoms): 1,921 s on 16 vCPUs (Intel Xeon).", "rev-vdW-DF2 search for a saddle and its ends in our DFT code, with the learned potential PET-MAD choosing the steps (86 atoms): 2,690 s on 16 vCPUs (AMD EPYC).", "rev-vdW-DF2 relaxation of a slab in our DFT code (80 atoms): 41 s on 16 vCPUs (AMD EPYC).", "rev-vdW-DF2 single point on a slab in our DFT code, with a search for lower electronic states, 3 runs (80 to 86 atoms): 29 to 980 s each on 16 vCPUs (AMD EPYC, Intel Xeon).", "r²SCAN+rVV10 single point on a slab in our DFT code, with a search for lower electronic states, 2 runs (80 to 86 atoms): 378 to 399 s each on 16 vCPUs (AMD EPYC, Intel Xeon).", "optB88-vdW single point on a slab in our DFT code, with a search for lower electronic states, 2 runs (80 to 86 atoms): 78 to 164 s each on 16 vCPUs (Intel Xeon).", "RPBE single point on a slab in our DFT code, with a search for lower electronic states, 2 runs (80 to 86 atoms): 51 to 159 s each on 16 vCPUs (AMD EPYC, Intel Xeon).", "searches for saddles and their ends with a learned potential, and not DFT (86 atoms): 35 s on one shared H100.", "rev-vdW-DF2 force constants of an adsorbate by finite differences in our DFT code (86 atoms): 866 s on 16 vCPUs (Intel Xeon)."]}